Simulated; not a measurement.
{"formula": "LaPd2Al10", "space_group": "Fmmm", "property": "electric field gradients and quadrupole couplings", "method": {"name": "r²SCAN", "program": "our DFT code", "known_error": "In our tests on 74 crystals, 83 quadrupole couplings of various elements lay typically 10% from the measured ones, and within 25% four times in five, though small ones can be far off."}, "notes": ["The gradients are for atoms at rest. Vzz is the tensor's principal value of largest size. A coupling is the size of eQVzz/h, for the isotope's tabulated quadrupole moment Q (Stone, IAEA, INDC(NDS)-0833, 2021). A site's number counts its element's sites in the structure's order.", "The gradient at Pd is what is left of large parts that cancel. In our repeats of gradients over 0.3 × 10²¹ V/m² that passed our other checks, our DFT code's and VASP's sizes differed by over a quarter at 3 of 36 sites of Pd and 12 of 55 of Pt."], "caution": "Some of these results are doubtful; see the notes after them.", "structure": {"cell": {"a": 5.421, "b": 12.528, "c": 13.118}, "sites": [["La", "4a", 0, 0, 0], ["Pd", "8d", 0.25, 0, 0.25], ["Al", "8e", 0.25, 0.25, 0], ["Al", "16m", 0, 0.1095, 0.384], ["Al", "16m", 0, 0.1726, 0.1798]], "relaxed_in": "r²SCAN", "starting_structure": "a calculated one from the Alexandria database"}, "values": {"sites": {"La": {"Vzz_1e21_V_per_m2": -4.29, "asymmetry": 0.24, "isotope": "139La", "quadrupole_coupling_size_MHz": 21.4, "highest_NQR_line_MHz": 4.55}, "Pd": {"Vzz_1e21_V_per_m2": -7.17, "asymmetry": 0.1, "isotope": "105Pd", "quadrupole_coupling_size_MHz": 114, "highest_NQR_line_MHz": 34.3}, "Al1": {"Vzz_1e21_V_per_m2": -1.1, "asymmetry": 0.54, "Vzz_axis": "at 43° to its shortest bond (to Al)", "isotope": "27Al", "quadrupole_coupling_size_MHz": 3.92, "highest_NQR_line_MHz": 1.12}, "Al2": {"Vzz_1e21_V_per_m2": 1.59, "asymmetry": 0.53, "Vzz_axis": "at 79° to its shortest bond (to Pd)", "isotope": "27Al", "quadrupole_coupling_size_MHz": 5.63, "highest_NQR_line_MHz": 1.61}, "Al3": {"Vzz_1e21_V_per_m2": 1.86, "asymmetry": 0.89, "Vzz_axis": "along a", "isotope": "27Al", "quadrupole_coupling_size_MHz": 6.59, "highest_NQR_line_MHz": 1.78}}}, "ground_state": {"method": "r²SCAN", "program": "our DFT code", "energy_above_hull_meV_per_atom": 60, "magnetic_order": "none"}, "notes_on_the_results": {"notes": ["By Löwdin's projections, Al1's p orbital along the axis of Vzz holds 0.76 electrons, and the two across it 0.69 each on average; Al2's p orbital along the axis of Vzz holds 0.67 electrons, and the two across it 0.75 each on average; Al3's p orbital along the axis of Vzz holds 0.63 electrons, and the two across it 0.73 each on average. These counts move charge from anions to cations, so they compare only between sites with like neighbours, and to about 0.03 electron. In our tests an imbalance of under 0.2 electron followed the gradient poorly.", "At La and Pd, a coarser mesh of k-points may change the gradient by up to a quarter, or by 0.04 × 10²¹ V/m² where it is small.", "Where the asymmetry is near 1, Vzz's sign and axis say little."]}, "run_times": {"this_property": ["Our DFT code, r²SCAN single point with electric field gradients, 2 runs (13 atoms): 8 s (384 k-points) and 10 s (864 k-points) on 16 vCPUs (AMD EPYC).", "Our DFT code, r²SCAN single point (13 atoms, 384 k-points): 11 s on 16 vCPUs (AMD EPYC).", "Together these used 7.7 vCPU-minutes."]}}